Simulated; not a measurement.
{"formula": "Li2TiN2", "space_group": "P-3m1", "property": "relaxed structure and formation energy", "method": {"name": "r²SCAN", "program": "dft", "known_error": "On compounds other than oxides and halides in our tests, it missed measured formation enthalpies by 0.06 eV per atom and volumes by 1.6% on average. Its competing phases and elements may have used any of our builds. Put on one zero, their energies agreed within 0.13 meV per atom in nine of ten, but about one magnetic run in fifty ended in another state."}, "notes": ["A learned potential took the relaxation's first steps, and DFT finished it. No distortion of lower symmetry was looked for, except any that an order of spins or orbitals brings, so the crystal may be unstable against one.", "The hull is built from a list of measured and predicted phases of these elements, in the same method. Most of those were relaxed by a learned potential and then loosely by DFT, which in a few left the potential's cell as it was.", "In our tests the cohesive energies of 22 transition metals missed by 0.4 eV per atom on average, and a compound carries its elements' errors in proportion.", "The formation energy is relative to bcc Li, ω-Ti (lower in r²SCAN than its usual form) and N₂ molecules.", "The relaxed crystal is itself among the listed phases, one from the Materials Project.", "The gap in r²SCAN is typically 20 to 30% too narrow, by our tests."], "structure": {"cell": {"a": 3.065, "c": 5.372}, "sites": [["Li", "2d", "1/3", "2/3", 0.3702], ["Ti", "1a", 0, 0, 0], ["N", "2d", "1/3", "2/3", 0.788]], "relaxed_in": "r²SCAN", "before_relaxation": {"source": "a calculated one from the Materials Project", "space_group": "P-3m1", "cell": {"a": 3.069, "c": 5.384}, "sites": [["Li", "2d", "1/3", "2/3", 0.3705], ["Ti", "1a", 0, 0, 0], ["N", "2d", "1/3", "2/3", 0.7881]]}}, "values": {"formation_energy_eV_per_atom": -1.23, "energy_above_hull_meV_per_atom": 22, "cohesive_energy_eV_per_atom": 4.71, "band_gap_eV": 1.18, "gap_is_direct": false, "least_direct_gap_eV": 1.77, "density_g_per_cm3": 3.41, "volume_Å3_per_atom": 8.74, "magnetic_order": "none", "dimensions_of_bonding": 3, "is_polar": false, "nearest_neighbours_Å": {"Li–N": 1.96, "Ti–N": 2.1}, "neighbours": {"Li": "4 N (3 at 1.96 and 1 at 2.24 Å) and 3 Li at 2.25 Å [LiN₄ tetrahedron, uneven bonds, angles 103 to 116°]", "Ti": "6 N at 2.10 Å, 6 Li at 2.66 Å and 6 Ti at 3.06 Å [TiN₆ octahedron, angles 87 to 93°]", "N": "4 Li (3 at 1.96 and 1 at 2.24 Å) and 3 Ti at 2.10 Å"}, "lowest_mixture_of_other_formulas": [{"formula": "Li5TiN3", "space_group": "P1", "share_of_atoms": 0.6, "formation_energy_eV_per_atom": -0.993, "structure_is_from": "the Materials Project"}, {"formula": "LiTi2N3", "space_group": "Immm", "share_of_atoms": 0.4, "formation_energy_eV_per_atom": -1.615, "structure_is_from": "OQMD"}], "energy_above_that_mixture_meV_per_atom": 12}, "notes_on_the_results": {"notes": ["Through its 4 N, Li shares edges with 3 Li and 3 Ti, and corners with 6 Li (Li–N–Li 103°) and 6 Ti. Through its 6 N, Ti shares edges with 6 Li and 6 Ti, and corners with 12 Li.", "The crystal lies 22 meV per atom above another structure of this formula, one from our own calculations in space group Pmma. That structure has a formation energy of −1.252 eV per atom and 10.6 Å³ per atom, and is listed with 10 atoms in its primitive cell. On its own mesh of k-points, that structure's gap is 2.0 eV in r²SCAN.", "No lower state came from starting with parallel or opposed spins.", "The band gap is indirect, from Γ to L. The least direct gap lies at Γ."]}, "run_times": {"relaxation_and_ground_state": ["r²SCAN single point, 5 runs: from 3 s (5 atoms, 243 k-points, spin-polarised) to 4 s (5 atoms, 1,029 k-points) on 4 vCPUs (AMD EPYC), summing to 17 s.", "r²SCAN relaxation (5 atoms, 243 k-points, 9 steps): 5 s on 4 vCPUs (Intel Xeon Platinum 8488C).", "r²SCAN single point with band energies, 2 runs (5 atoms, 243 k-points): 2 s (bands at 9 k-points) and 6 s (bands at 162 k-points) on 4 vCPUs (Intel Xeon 6975P-C).", "Together these used 2.0 vCPU-minutes."]}}